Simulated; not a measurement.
{"formula": "BaYbMgAs2", "space_group": "Cmc2_1", "property": "relaxed structure and formation energy", "method": {"name": "r²SCAN+rVV10", "program": "dft", "known_error": "On compounds with a large volume per atom in our tests, it missed measured formation enthalpies by 0.06 eV per atom and volumes by 1.7% on average. Its competing phases and elements may have used any of our builds. Put on one zero, their energies agreed within 0.13 meV per atom in nine of ten, but about one magnetic run in fifty ended in another state."}, "notes": ["A learned potential took the relaxation's first steps, and DFT finished it. No distortion of lower symmetry was looked for, except any that an order of spins or orbitals brings, so the crystal may be unstable against one.", "The hull is built from a list of measured and predicted phases of these elements, in the same method. Most of those were relaxed by a learned potential and then loosely by DFT, which in a few left the potential's cell as it was.", "A label such as As1 counts that element's sites, in the structure's order.", "The formation energy is relative to bcc Ba, fcc Yb, hcp Mg and grey As.", "Our list of phases has no other structure of this formula, so none was compared.", "r²SCAN binds trivalent Yb too weakly, by about 0.6 eV for each Yb atom beyond its usual error, and divalent YbCl₂ by 0.4, in our tests against measurement."], "caution": "Some of these results are doubtful; see the notes after them.", "structure": {"cell": {"a": 4.417, "b": 17.741, "c": 6.972}, "sites": [["Ba", "4a", 0, 0.1977, 0], ["Yb", "4a", 0, 0.0252, 0.2906], ["Mg", "4a", 0, 0.4061, 0.1209], ["As", "4a", 0, 0.162, 0.5199], ["As", "4a", 0, 0.4468, 0.5011]], "relaxed_in": "r²SCAN+rVV10", "before_relaxation": {"source": "a calculated one from the Open Quantum Materials Database", "space_group": "Cmc2_1", "cell": {"a": 4.481, "b": 17.81, "c": 7.142}, "sites": [["Ba", "4a", 0, 0.1983, 0], ["Yb", "4a", 0, 0.0253, 0.2991], ["Mg", "4a", 0, 0.4075, 0.131], ["As", "4a", 0, 0.1627, 0.5335], ["As", "4a", 0, 0.4455, 0.5086]]}}, "values": {"formation_energy_eV_per_atom": -1.315, "energy_above_hull_meV_per_atom": 0, "cohesive_energy_eV_per_atom": 3.8, "band_gap_eV": 0.0, "states_at_fermi_level_per_eV_per_atom": 0.3, "unenhanced_sommerfeld_coefficient_mJ_per_K2_per_mol_of_atoms": 0.7, "density_g_per_cm3": 5.89, "volume_Å3_per_atom": 27.32, "magnetic_order": "none", "formation_energy_with_spin_orbit_eV_per_atom": -1.309, "band_gap_with_spin_orbit_eV": 0.0, "states_at_fermi_level_with_spin_orbit_per_eV_per_atom": null, "dimensions_of_bonding": 3, "is_polar": true, "nearest_neighbours_Å": {"Mg–As": 2.61, "Yb–As": 2.91, "Ba–As": 3.33}, "neighbours": {"Ba": "6 As at 3.33 to 3.68 Å and 1 Yb at 3.67 Å [BaAs₆ octahedron, uneven bonds, angles 81 to 100°]", "Yb": "5 As (1 at 2.91, 2 at 2.99 and 2 at 3.03 Å), 4 Mg (2 at 3.28 and 2 at 3.42 Å), 2 Yb at 3.60 Å and 1 Ba at 3.67 Å [1 more As at 3.82 Å]", "Mg": "4 As (2 at 2.61, 1 at 2.74 and 1 at 2.75 Å) and 4 Yb (2 at 3.28 and 2 at 3.42 Å) [MgAs₄ tetrahedron, angles 93 to 115°]", "As1": "2 Mg at 2.61 Å (115° apart), 1 Yb at 2.91 Å and 4 Ba (2 at 3.33, 1 at 3.41 and 1 at 3.68 Å)", "As2": "2 Mg at 2.74 and 2.75 Å, 4 Yb (2 at 2.99 and 2 at 3.03 Å) and 2 Ba at 3.38 Å"}, "shortest_distances_of_other_pairs_Å": {"Ba–Mg": 3.79}, "lowest_mixture_of_other_formulas": [{"formula": "Ba2MgAs2", "space_group": "Ibam", "share_of_atoms": 0.362, "formation_energy_eV_per_atom": -1.275, "structure_is_by_analogy": true}, {"formula": "Yb4As3", "space_group": "I-43d", "share_of_atoms": 0.35, "formation_energy_eV_per_atom": -1.538, "structure_is_from": "the Materials Project"}, {"formula": "BaMg2As2", "space_group": "P-3m1", "share_of_atoms": 0.263, "formation_energy_eV_per_atom": -1.154, "structure_is_from": "the Materials Project"}, {"formula": "Ba2Mg17", "space_group": "R-3m", "share_of_atoms": 0.025, "formation_energy_eV_per_atom": -0.07, "structure_is_from": "the Materials Project"}], "energy_above_that_mixture_meV_per_atom": -10}, "notes_on_the_results": {"notes": ["The values with spin–orbit coupling rest on a further run, with no atom moved. All the others leave it out. The states vary steeply with energy near the Fermi level, so their average can be far from the density at that level itself.", "The states at the Fermi level are averaged over about 0.1 eV. Its bands overlap so little that this average may be what gives it most of them, so they and the Sommerfeld coefficient are only rough.", "Through its 6 As, Ba shares a face with 1 Yb, edges with 6 Ba, 1 Yb and 3 Mg, and corners with 2 Ba (Ba–As–Ba 159°), 7 Yb and 6 Mg. Through its 5 As, Yb shares a face with 1 Ba, edges with 1 Ba, 4 Yb and 4 Mg, and corners with 7 Ba, 4 Yb (Yb–As–Yb 142°) and 2 Mg. Through its 4 As, Mg shares edges with 3 Ba and 4 Yb, and corners with 6 Ba, 2 Yb and 4 Mg (Mg–As–Mg 115 to 123°).", "The relaxed crystal is itself among the listed phases, one from OQMD.", "No moments survive from a start with parallel spins.", "It has no gap, as the valence and conduction bands overlap, by at least 0.05 eV. r²SCAN puts ytterbium's filled 4f states too high, which often closes a gap. In that functional the crystal's electrons nearly fill whole bands, so the real one may well be a semiconductor.", "With spin–orbit coupling it has no gap, as the valence and conduction bands overlap by at least 0.03 eV. Without it there is none, as they overlap by at least 0.05 eV. The two overlaps come from different k-points, so a change in them needn't all be the coupling's."]}, "run_times": {"relaxation_and_ground_state": ["The learned potential PET-MAD, first guess at the structure, which DFT may not use (10 atoms): 10 s on 4 vCPUs (Intel Xeon).", "r²SCAN+rVV10 single point, 2 runs (10 atoms): 24 s (120 k-points, light settings) and 29 s (36 k-points, spin-polarised) on 4 vCPUs (Intel Xeon).", "r²SCAN+rVV10 single point, 2 runs (10 atoms): 10 s (120 k-points, spin-polarised, light settings) and 23 s (360 k-points) on 16 vCPUs.", "r²SCAN+rVV10 relaxation (10 atoms, 160 k-points, 6 steps): 45 s on 16 vCPUs (Intel Xeon).", "r²SCAN+rVV10 single point with band energies, 2 runs (10 atoms, 162 k-points): 16 s (bands at 166 k-points) and 22 s (bands at 493 k-points) on 16 vCPUs (AMD EPYC).", "r²SCAN+rVV10 single point with band energies (10 atoms, 162 k-points, bands at 13 k-points): 41 s on 4 vCPUs (Intel Xeon).", "r²SCAN+rVV10 single point with density of states (10 atoms, 100 k-points, 800-point k-mesh for the density of states): 23 s on 16 vCPUs (Intel Xeon).", "r²SCAN+rVV10+SOC single point with density of states (10 atoms, 100 k-points, 800-point k-mesh for the density of states): 8.9 min on 16 vCPUs (Intel Xeon).", "r²SCAN+rVV10+SOC single point with band energies (10 atoms, 100 k-points, bands at 13 k-points): 40 s on 16 vCPUs (Intel Xeon).", "Together these used 3.3 vCPU-hours."]}}